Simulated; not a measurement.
{"formula": "La5Ga", "space_group": "C2/m", "property": "magnetic ground state among collinear orders", "method": {"name": "r²SCAN", "program": "dft", "known_error": "On metals with no moment on V to Ni or in an f shell in our tests, it told rightly whether a magnet has a net moment or is an antiferromagnet in 4 of 7, gave moments to 7 of 18 that have no magnetic order, and made weak magnets' moments several times too large. Its competing phases and elements may have used any of our builds. Put on one zero, their energies agreed within 0.13 meV per atom in nine of ten, but about one magnetic run in fifty ended in another state."}, "notes": ["The moments are spins alone, and a site's is that within a sphere whose radius is about 0.4 of its atom's shortest bond.", "A label such as La1 counts that element's sites, in the structure's order."], "caution": "Some of these results are doubtful; see the notes after them.", "structure": {"cell": {"a": 12.78, "b": 3.91, "c": 8.962, "beta": 112.44}, "sites": [["La", "2a", 0, 0, 0], ["La", "4i", 0.3394, 0, 0.2103], ["La", "4i", 0.3602, 0, 0.6385], ["Ga", "2c", 0, 0, 0.5]], "relaxed_in": "r²SCAN", "starting_structure": "a calculated one from the Alexandria database"}, "values": {"magnetic_order": "ferromagnetic", "kind_of_order_is_decided_in_this_method": false, "net_moment_μB_per_formula_unit": 0.3, "magnetisation_T": 0.017, "site_moments_μB": {"La1": 0.22, "La2": 0.03, "La3": -0.05}, "spin_polarisation_at_fermi_level_percent": -3, "list_of_orders": [{"order": "parallel spins", "energy_meV_per_magnetic_atom": 0}, {"order": "spins opposed in all of the La1–La1 pairs at 6.68 Å", "energy_meV_per_magnetic_atom": 2.2}, {"order": "no moments", "energy_meV_per_magnetic_atom": 12.7}]}, "ground_state": {"method": "r²SCAN", "program": "dft", "energy_above_hull_meV_per_atom": 58}, "notes_on_the_results": {"notes": ["By their coarse meshes of k-points, the list's energies can be several meV off.", "The polarisation is averaged over about 0.1 eV, and is negative since it favours the minority spin.", "Another structure of this formula, one from Alexandria in space group Cm, lies 8 meV per atom below the crystal.", "The magnetic order is undecided, since the lowest states are too close to rank with confidence. The values are for one of them. DFT often gives a metal weak moments that the real one lacks, so this one's may not be real.", "This is the lowest state found from nine collinear starts. The list's distances and energies, per magnetic atom, are from rougher runs with fewer k-points, on the structure relaxed from parallel spins. With the full k-points, and relaxed only where that promised a gain, the best other state lies 2.1 meV per magnetic atom higher. The atoms that count as magnetic here are 1/5 of the La."]}}